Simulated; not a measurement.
{"formula": "ZnInGaO4", "space_group": "Cmcm", "property": "surface energy and band edges", "of": {"face": "(0 0 1)", "termination": "half a plane of InO2, with ZnGaO2 at 1.60 Å beneath it as cut"}, "method": {"name": "r²SCAN on a slab, with HSE06 for the band edges that are marked so", "program": "dft", "known_error": "In our tests on ten faces, ionisation energies were on average 0.4 eV off in HSE06 and 0.8 in r²SCAN, and up to 1.1 and 1.7 too low (MgO), and seven faces' affinities 0.3 and 0.4 eV off on average, and up to 0.9 and 1.2; the surface energy is untested."}, "notes": ["The cut leaves half of one plane on each side, and a face that ends in a whole plane can have very different values.", "The cut breaks 7.7 In–O (2.21 Å), 3.9 Ga–O (1.82 Å) and 3.9 Zn–O (1.91 Å) bonds per nm², for the two new faces together.", "The slab is bare and stoichiometric. A learned potential (PET-OMat) chose its cut and starting positions, from which r²SCAN relaxed it, with its middle held. A reconstruction may have been missed.", "The remaining notes are on the crystal's structure and ground state.", "The gap of an oxide of Zn, Cd, In or tetravalent Sn in r²SCAN is often half the real one."], "caution": "Some of these results are doubtful; see the notes after them.", "structure": {"cell": {"a": 5.797, "b": 8.96, "c": 6.419}, "sites": [["Zn", "4c", 0, 0.3383, 0.25], ["In", "4a", 0, 0, 0], ["Ga", "4c", 0, 0.6536, 0.25], ["O", "8f", 0, 0.2367, 0.5119], ["O", "8g", 0.2389, 0.5086, 0.25]], "relaxed_in": "r²SCAN", "starting_structure": "a calculated one from the Alexandria database", "slab": {"atoms": 84, "thickness_A": 19.3, "surface_cell": {"a": 5.34, "b": 9.78, "gamma": 95.6}}}, "values": {"surface_energy_J_per_m2": 1.51, "ionisation_energy_eV": 6.08, "electron_affinity_eV": 4.49, "ionisation_energy_hse06_eV": 6.85, "electron_affinity_hse06_eV": 4.11, "gap_at_face_eV": 1.59, "tensile_surface_stress_averaged_over_directions_N_per_m": 0.0, "outer_atoms_move_out_from_slab_middle_A": {"O": {"least": -0.49, "greatest": 0.12}, "In": -0.28}}, "ground_state": {"method": "r²SCAN", "program": "dft", "energy_above_hull_meV_per_atom": 62, "magnetic_order": "none"}, "notes_on_the_results": {"notes": ["Relaxing forms new Ga–O bonds of 1.95 Å in place of severed ones.", "It moves O atoms by up to 1.5 Å, so the values are of a face that has rearranged, and may no longer end as it was cut.", "The remaining notes are on the crystal's structure and ground state.", "Another structure of this formula, one from the Materials Project in space group R3m, lies 40 meV per atom below the crystal."]}, "run_times": {"this_property": ["The learned potential PET-OMat, first guess at the structure, which DFT may not use (14 atoms): 8 s on 4 vCPUs (Intel Xeon).", "The learned potential PET-OMat, screening and relaxations of candidate slabs, 3 runs (at most 128 atoms): from 98 s (1 face) to 6.2 min (12 faces) on 16 vCPUs, summing to 9.5 min.", "r²SCAN relaxation in a fixed cell, 8 runs (cell with vacuum): from 13 s (42 atoms, 9 k-points, 6 steps) to 50 s (70 atoms, 9 k-points, 7 steps) on 16 vCPUs (AMD EPYC), summing to 3.6 min.", "r²SCAN single point, 8 runs (cell with vacuum): from 13 s (56 atoms, 6 k-points) to 40 s (70 atoms, 16 k-points) on 16 vCPUs (AMD EPYC), summing to 3.3 min.", "r²SCAN single point, 8 runs: from 13 s (14 atoms, 80 k-points) to 49 s (42 atoms, 16 k-points, cell with vacuum) on 4 vCPUs (AMD EPYC), summing to 3.4 min.", "r²SCAN single point with band energies, 4 runs (bands at 22 k-points, cell with vacuum): from 55 s (70 atoms, 16 k-points) to 1.9 min (70 atoms, 25 k-points) on 16 vCPUs (AMD EPYC), summing to 5.6 min.", "r²SCAN single point with band energies, 2 runs (14 atoms, bands at 1 k-point): 9 s (48 k-points) and 10 s (64 k-points) on 4 vCPUs (AMD EPYC).", "HSE06 single point (14 atoms, 64 k-points): 14 s on 16 vCPUs (AMD EPYC).", "HSE06 single point, 4 runs (cell with vacuum): from 4.1 min (42 atoms, 9 k-points) to 16 min (56 atoms, 6 k-points) on 16 vCPUs (AMD EPYC), summing to 31 min.", "Together these used 15 vCPU-hours.", "These runs were for 4 cuts of its faces together."]}}